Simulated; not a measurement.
{"formula": "Ba3AlO", "space_group": "Pm-3m", "property": "phonon-limited electrical resistivity", "method": {"name": "An attempt at harmonic phonons and their coupling to the electrons by linear response in r²SCAN, without spin–orbit coupling", "program": "dft", "known_error": "In our tests, several metals that have been made had an imaginary phonon in PBEsol, and of the 48 that didn't, three had one in r²SCAN."}, "notes": ["The run wasn't on the structure given, but on the one to which it relaxes again in r²SCAN without dispersion forces or moments."], "caution": "The crystal's structure or ground state is in some doubt; see the notes after the results.", "structure": {"cell": {"a": 5.442}, "sites": [["Ba", "3c", 0, 0.5, 0.5], ["Al", "1a", 0, 0, 0], ["O", "1b", 0.5, 0.5, 0.5]], "relaxed_in": "r²SCAN+rVV10", "starting_structure": "a calculated one from the Alexandria database"}, "values": {"resistivity_300K_microohm_cm": null}, "ground_state": {"method": "r²SCAN+rVV10", "program": "dft", "energy_above_hull_meV_per_atom": 17, "magnetic_order": "ferromagnetic"}, "notes_on_the_results": {"notes": ["No value is given. The ground state has moments, which a run in PBEsol didn't keep, and this calculation is of the crystal without them.", "In r²SCAN it has an imaginary harmonic phonon, of 3.2i meV at q = (0.5, 0.5, 0.5) in the reciprocal axes of the cell that is given. The crystal may distort, or be held by its atoms' own motion, or the functional may be wrong. A mode this small can also come from too few k-points. Over the three modes of that frequency, Ba has 100% of the atoms' mean square displacement. Of the mean square motion between Ba and its nearest neighbours (O), nearly all is across the bonds. There were 2 runs, in which the phonons' mesh, the k-points and the Fermi surface's mesh stood for supercells of the following widths. At 16, 33 and 98 Å, a calculated phonon was imaginary, at 1.2i meV. At 19, 38 and 114 Å, a calculated phonon was imaginary, at 3.2i meV.", "The remaining notes are on the crystal's structure and ground state.", "DFT often gives a metal weak moments that the real one lacks, so this one's may not be real."]}, "run_times": {"this_property": ["r²SCAN single point (5 atoms, 54 k-points): 5 s on 4 vCPUs (AMD EPYC).", "r²SCAN relaxation, 2 runs (5 atoms): 10 s (256 k-points, 4 steps) and 10 s (9×9×9 k-mesh, 3 steps) on 4 vCPUs (AMD EPYC).", "r²SCAN DFPT electron–phonon coupling with its ground state, Boltzmann resistivity and Eliashberg equations, completed despite an imaginary phonon (5 atoms, 6×6×6 k-mesh, 3×3×3 q-mesh, 18×18×18 fine k- and q-mesh): 5.0 min on 16 vCPUs (AMD EPYC).", "r²SCAN DFPT electron–phonon coupling with its ground state, Boltzmann resistivity and Eliashberg equations, stopped early after an imaginary phonon (5 atoms, 256 k-points, 32-point q-mesh): 82 s on 16 vCPUs (AMD EPYC).", "Together these used 1.7 vCPU-hours."]}}